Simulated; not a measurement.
{"formula": "NaNb3O8", "space_group": "Ibam", "property": "effective masses", "method": {"name": "r²SCAN without spin–orbit coupling or phonons, as the bare bands' conductivity masses, averaged over each edge's carriers at 300 K", "program": "The DFT code and BoltzTraP2 26.3.1", "known_error": "In our tests against HSE06 with spin–orbit coupling, r²SCAN's mean masses were 8% off for the electrons of 12 semiconductors and 13% off for the holes of nine, which were mostly too light."}, "notes": ["A carrier's mass is the harmonic mean over directions.", "The distance to the next band is the least at one k-point, among the states within 0.1 eV of the edge.", "Coordinates of k are in the reciprocal axes of the conventional cell.", "The remaining notes are on the crystal's structure and ground state.", "A real form can lie above another if it is made at high pressure or temperature. DFT can also misrank two forms, as r²SCAN puts rutile above anatase, and hcp Co above bcc.", "The gap in r²SCAN is typically 20 to 30% too narrow, by our tests."], "structure": {"cell": {"a": 7.35, "b": 10.272, "c": 7.089}, "sites": [["Na", "4a", 0, 0, 0.25], ["Nb", "4b", 0.5, 0, 0.25], ["Nb", "8j", 0.2467, 0.2371, 0], ["O", "8j", 0.0183, 0.1653, 0], ["O", "8j", 0.1038, 0.5789, 0], ["O", "16k", 0.1992, 0.3619, 0.1995]], "relaxed_in": "r²SCAN", "starting_structure": "a measured one from the Crystallography Open Database"}, "values": {"electron_mass_mₑ": 1.7, "electron_masses_by_direction_mₑ": {"along a": 0.89, "along b": 2.0, "along c": 5.3}, "electron_density_of_states_mass_mₑ": 2.8, "effective_density_of_conduction_states_at_300_K_per_cm3": 1.2e+20, "conduction_bottom_at": "near k = (0, 1, 0.17)", "distance_to_the_next_conduction_band_eV": 0.72, "hole_mass_mₑ": 1.7, "hole_masses_by_direction_mₑ": {"along c": 0.69, "along b": 4.3, "along a": 14}, "hole_density_of_states_mass_mₑ": 6.3, "effective_density_of_valence_states_at_300_K_per_cm3": 3.9e+20, "valence_top_at": "near k = (0, 0.44, 0)", "distance_to_the_next_valence_band_eV": 0.0}, "ground_state": {"method": "r²SCAN", "program": "dft", "energy_above_hull_meV_per_atom": 13, "magnetic_order": "none"}, "notes_on_the_results": {"notes": ["The remaining notes are on the crystal's structure and ground state.", "The crystal lies 13 meV per atom above another structure of this formula, one built by analogy with a form of LiNb₃O₈, in space group P2_1/c."]}, "run_times": {"this_property": ["r²SCAN single point with band energies, 6 runs (24 atoms, 45 k-points): from 10 s (bands at 38 k-points) to 36 s (bands at 320 k-points) on 16 vCPUs (AMD EPYC), summing to 2.3 min.", "r²SCAN single point with band energies (24 atoms, 45 k-points, bands at 2 k-points): 10 s on 4 vCPUs (AMD EPYC).", "BoltzTraP2, band interpolation and Boltzmann transport (24 atoms, 6 bands, 564 irreducible k-points): 16 s on 4 vCPUs (Intel Xeon).", "Together these used 39 vCPU-minutes."]}}